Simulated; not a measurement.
{"formula": "Mn7Pd9", "space_group": "I4/mmm", "property": "surface energy and work function", "of": {"face": "(1 0 1)", "terminations": ["2 Mn, with 2 Pd at 0.10 Å beneath it as cut", "MnPd3, with 2 Mn at 1.31 Å beneath it as cut"]}, "method": {"name": "r²SCAN on a slab", "program": "dft", "known_error": "In our r²SCAN tests on four faces of Fe and Ni, work functions were 0.25 to 1.0 eV too low, and Fe's mean surface energy matched measurement; other magnets' are untested."}, "notes": ["The slab was started in the crystal's magnetic order, and no other was tried at the face.", "The surface stress is rough: in our test on one face of a metal, it went from 0.8 to 1.9 N/m with the mesh and the thickness.", "The moments are sizes, for each element's outermost atoms, however deep those lie. Each is within a sphere whose radius is about 0.4 of its atom's shortest bond, so a change in that bond at the face changes the value by that alone.", "The cut breaks 34.3 Mn–Pd (2.66 to 2.76 Å), 16.0 Pd–Pd (2.78 to 2.86 Å) and 4.6 Mn–Mn (2.84 Å) bonds per nm², for the two new faces together.", "The slab's two sides differ, so its energy and stress are their means, and any pair of numbers is in the order of the terminations.", "The slab is bare and stoichiometric. A learned potential (PET-OMat) chose its cut and starting positions, from which r²SCAN relaxed it, with its middle held. A reconstruction may have been missed, and no other thickness was tried.", "The remaining notes are on the crystal's structure and ground state.", "r²SCAN can give a metal moments that are too large, or that the real one lacks, and can choose the wrong order.", "r²SCAN's large moments on Mn made several metals' volumes over 5% too large in our tests."], "structure": {"cell": {"a": 8.037, "c": 7.321}, "sites": [["Mn", "2a", 0, 0, 0], ["Mn", "4c", 0, 0.5, 0], ["Mn", "8h", 0.2589, 0.2589, 0], ["Pd", "2b", 0, 0, 0.5], ["Pd", "16n", 0, 0.2518, 0.2399]], "relaxed_in": "r²SCAN", "starting_structure": "a calculated one from the Materials Cloud three-dimensional crystals database, as copied in the data set Massive Atomic Diversity", "slab": {"atoms": 32, "thickness_A": 10.8, "surface_cell": {"a": 6.76, "b": 6.76, "gamma": 107.1}}}, "values": {"mean_surface_energy_J_per_m2": 1.82, "work_function_eV": [4.1, 4.18], "mean_tensile_surface_stress_averaged_over_directions_N_per_m": 0.9, "outer_atoms_move_out_from_slab_middle_A": [{"Mn": -0.09}, {"Pd": {"least": -0.15, "greatest": -0.04}, "Mn": -0.08}], "moment_within_spheres_of_topmost_atoms_μB": [{"Mn": 4.26}, {"Mn": 4.25}], "their_moment_within_spheres_in_the_crystal_μB": [{"Mn": 4.15}, {"Mn": 4.1}]}, "ground_state": {"method": "r²SCAN", "program": "dft", "energy_above_hull_meV_per_atom": 0, "magnetic_order": "ferrimagnetic"}, "notes_on_the_results": {"notes": ["Another cut of this face gives 1.82 J/m², as the mean of its two sides.", "Another cut of this face gives 1.91 J/m²."]}, "run_times": {"this_property": ["The learned potential PET-OMat, first guess at the structure, which DFT may not use (16 atoms): 12 s on 4 vCPUs (Intel Xeon).", "The learned potential PET-OMat, screening and relaxations of candidate slabs, 3 runs (at most 96 atoms): from 55 s (1 face) to 2.5 min (12 faces) on 16 vCPUs (AMD EPYC), summing to 4.8 min.", "r²SCAN relaxation in a fixed cell, 5 runs (spin-polarised, cell with vacuum, 4 steps): from 63 s (32 atoms, 36 k-points) to 5.0 min (80 atoms, 16 k-points) on 16 vCPUs, summing to 13 min.", "r²SCAN single point, 8 runs (spin-polarised): from 67 s (32 atoms, 64 k-points, cell with vacuum) to 6.2 min (16 atoms, 725 k-points) on 16 vCPUs, summing to 20 min.", "r²SCAN single point (16 atoms, 768 k-points, spin-polarised): 2.2 min on 4 vCPUs (AMD EPYC 9R45).", "Together these used 10 vCPU-hours.", "These runs were for 5 cuts of its faces together."]}}